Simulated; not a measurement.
{"formula": "Ba2Au3In4Bi", "space_group": "P-4m2", "property": "orbital make-up of the electronic states", "method": {"name": "r²SCAN, with Löwdin's projections of the states", "program": "our DFT code", "known_error": "In our tests on 61 crystals, our DFT code and VASP agreed within 0.05 eV on a centre and 1 point on a share nine times in ten, but another choice of orbitals often changes a share by 10 to 60% of itself, and typically moves a centre by 0.1 eV, or by 0.3 for an early metal's d and 0.7 for a metal's p."}, "notes": ["Our DFT code projects the states on free atoms' orbitals, made orthogonal by Löwdin's method, and our own script averages over energy, so counts and shares are approximate.", "A shell's centre is the mean energy of the middle 80% of its filled states, over all its element's atoms, and its marks are the means around their 10% and 90% points. Its count includes its share of the bonds, so a formally empty shell has one too.", "Energies are from the Fermi level, and states are counted down to −12 eV, or −17 for Ba 5p, In 5s, In 5p, Bi 6s and Bi 6p. A shell may have gaps between its marks, so its centre is a mean and needn't be a level. Weight in a distant band can pull a mark far out, and the centre too.", "Densities of states are of both spins, and are converged to about 5%, except beside narrow peaks and in dips. Those at the Fermi level are averaged over about 0.1 eV, so beside a steep edge they take in its tail.", "The rest of the states lies in shells that aren't named, such as most elements' outer s, or in no orbital, as between the atoms. Most metals' empty p shells aren't projected on, so their neighbours' counts and shares take in part of that weight.", "The empty d shell of Ba is projected on for the shares, and not for the counts.", "The d shell of Ba is wide enough to take in part of the neighbours' states, so its weight at the Fermi level can be too high.", "These states are calculated without spin–orbit coupling, which would split Au 5d, Ba 5p, Bi 6p and In 5p."], "values": {"filled_shells": {"Ba 5p": {"electrons_per_atom": 6.0, "centre_eV": -13.97, "lower_mark_eV": -14.1, "upper_mark_eV": -13.7}, "Au 5d": {"electrons_per_atom": 9.7, "centre_eV": -4.59, "lower_mark_eV": -5.4, "upper_mark_eV": -3.7}, "In 5s": {"electrons_per_atom": 1.4, "centre_eV": -5.32, "lower_mark_eV": -8.0, "upper_mark_eV": -1.4}, "In 5p": {"electrons_per_atom": 2.4, "centre_eV": -2.71, "lower_mark_eV": -7.9, "upper_mark_eV": -0.3}, "Bi 6s": {"electrons_per_atom": 1.7, "centre_eV": -11.15, "lower_mark_eV": -12.4, "upper_mark_eV": -4.9}, "Bi 6p": {"electrons_per_atom": 3.5, "centre_eV": -3.28, "lower_mark_eV": -6.8, "upper_mark_eV": -0.8}}, "states_at_the_fermi_level_per_eV_per_atom": 0.38, "mean_states_per_eV_per_atom_in_ranges_from_the_fermi_level": {"−1.5 to 0 eV": 0.44, "−0.3 to 0 eV": 0.47, "0 to 0.3 eV": 0.4, "0 to 1.5 eV": 0.37}, "shares_at_the_fermi_level_percent": {"In 5p": 45, "Ba 5d": 26, "Bi 6p": 8, "Au 5d": 6, "In 5s": 4, "Bi 6s": 1, "the rest": 10}, "states_at_the_fermi_level_per_eV_per_atom_of_its_element": {"Ba 5d": 0.48, "Au 5d": 0.075, "In 5s": 0.04, "In 5p": 0.43, "Bi 6s": 0.02, "Bi 6p": 0.32}}, "structure": {"cell": {"a": 4.887, "c": 11.651}, "sites": [["Ba", "2g", 0, 0.5, 0.2543], ["Au", "1a", 0, 0, 0], ["Au", "2g", 0, 0.5, 0.6211], ["In", "1c", 0.5, 0.5, 0.5], ["In", "1d", 0, 0, 0.5], ["In", "2g", 0, 0.5, 0.8552], ["Bi", "1b", 0.5, 0.5, 0]], "relaxed_in": "r²SCAN", "starting_structure": "a calculated one from the Alexandria database"}, "ground_state": {"method": "r²SCAN", "program": "our DFT code", "energy_above_hull_meV_per_atom": 58, "magnetic_order": "none"}, "notes_on_the_results": {"notes": ["Within 1.5 eV of the Fermi level the density of states, per eV and atom and averaged over about 0.1 eV, is highest (0.62) at −0.60 eV. It stays above half of that from −0.88 to +0.78 eV. Within 1.5 eV of the Fermi level it is lowest (0.23) at −1.00 eV."]}, "run_times": {"this_property": ["Our DFT code, r²SCAN single point with density of states, 2 runs (10 atoms, 147 k-points, 1,176-point k-mesh for the density of states): 39 to 51 s each on 16 vCPUs (AMD EPYC).", "Of these, the runs added for the analysis of the shells (methods run: r²SCAN) used 10 vCPU-minutes.", "Of these, the runs added for the analysis of the Fermi level (methods run: r²SCAN) used 14 vCPU-minutes.", "A calculation may also rest on runs that weren't added for it."]}}